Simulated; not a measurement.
{"film": "amorphous Ga–Zn oxide (Ga:Zn = 1:1)", "defect": "one H in an oxygen vacancy", "series": "Single H atoms in oxygen vacancies in amorphous Ga–Zn oxide (Ga:Zn = 1:1), from site to site", "method": "Plane-wave PAW DFT in our DFT code, at the one k-point (¼, ¼, ¼) and at the film's own fixed lattice. r²SCAN found the structures, with the middle of a smooth cutoff at 330 eV in the searches and then at 540 eV. HSE06, DD-PBE0 and HISS are single points at those structures, at 510 eV. DD-PBE0 has 1/ε∞ = 0.306 of exact exchange, by the film's calculated ε∞, and HISS is a double range-separated hybrid. An even number of electrons was relaxed without spin, and then tested for a lower magnetic state in r²SCAN, but in the hybrids only at saddles with a narrow gap. \"HSE06, relaxed\" is no single point, but has each structure converged again in HSE06. At each charge DFT relaxed starting structures about the site, and for a full shell that stayed there a learned potential proposed more. The lowest form at the site was taken, which needn't be the lowest in the cell. Where hops were searched, it then settled, step by step, into any lower minimum that it reaches with its electrons kept, either over less than 0.2 eV or, if that minimum is no hop away, by a way no higher than its lowest hop. Values are for the settled form unless they say otherwise. Only forms with the H on metal were searched, and a hydroxyl beside trapped electrons may lie lower. Further electrons count as the defect's if a metal within 4.2 Å of the H has a good share of them, so their trap may be a new bond beside it. Some starts at −1 moved metals or an O by 1 to 3 Å to make room for one, and how fast such a form arises is unknown. The learned potential followed up only the first round of those starts, and only where that gave a new or lower form. A formation energy has the Fermi level at the conduction edge, counts O from ½O₂ and H from ½H₂ at rest, and has Kumagai and Oba's correction for a charge's images. A level (q/q′) is the Fermi level at which those charges tie. Levels are counted from the same method's conduction edge in the perfect cell, with its atoms at rest, so a negative one is in the gap and a positive one in the band. That edge is at Γ, from a 2×2×2 mesh. Electrons that spread over more than a quarter of the atoms are the band's, and give no value. Atoms' shares and charges, lengths and harmonic wavenumbers are r²SCAN's. A free energy adds the ideal gas and three modes for each atom that comes or goes, and no other change in the film's vibrations or edges. To see whether the glass itself had relaxed, each full shell's form was undone, with any missing O put back in the best of up to 25 holes. A form one hop away wasn't, and may include such a gain. It's the end of one of the lowest few hops, and others may end lower. In, Ga and Zn count as bonded to O within 2.65, 2.35 and 2.5 Å, and to H within 2.45, 2.2 and 2.25. A bond to O is broken or made if it passes that by 0.15 Å on both sides. Coordinates are in Å from the O, the vacant site, the H or the middle of two H.", "film's_making": "The film is modelled by 8 cubic, periodic and stoichiometric cells of 162 atoms, with no surface and no hydrogen of their own. A learned potential cooled each from a melt, at 10 K/ps from 1,900 to 700 K, at no pressure. r²SCAN relaxed the cells to zero pressure, though a cube keeps a shear stress of about 1 GPa, and aged them: it put a vacancy (neutral, and +2) or a proton at each O, or a hydride beside each metal atom, relaxed, undid that and relaxed again, and kept any form that was over 0.04 eV lower with no O–O or metal–metal bond. A wider search can still find lower ones. A sputtered or ALD film isn't made so, and its structure may differ.", "known_errors": "At 34 sites r²SCAN's search was repeated with twice the effort and another seed. Of their 60 forms, 49 kept their energy within 0.05 eV. Seven came out lower, by up to 0.4 eV (about 30% of r²SCAN's gap), and four higher, by up to 0.75. Forms in five compositions were relaxed again in cells eight times as large, in r²SCAN at the lower cutoff and with no new search. Some bare vacancies then gave their electrons to the band, and fell by 0.4 to 1.5 eV (30% of r²SCAN's gap or more), so the small cell can hold forms that a film wouldn't. They were all three neutral ones whose filled level lay within 0.3 eV of the conduction edge, three of 13 from there to 0.7, and seven of nine at +1 within 0.6, but none of 13 deeper forms. With electrons kept at the defect, 39 levels moved by 0.05 eV (root mean square; 4% of that gap), and 81 formation energies by 0.06, but 20 others, in which more than five atoms move over 0.5 Å, by 0.18 (15%). At the same structures, 16 r²SCAN levels differed in VASP by 0.04 eV, and 40 formation energies by 0.07 (root mean squares; 3 and 5% of the gap). From each method's conduction edge, 29 levels lay on average 0.57 eV higher in r²SCAN than in the RPA with G₀W₀'s edge, and 0.40 higher in HSE06 (19 and 14% of G₀W₀'s gap). DD-PBE0's and HISS's differed from the RPA's by 2 and 5% of it (root mean squares), though their gaps are 17% wider. Those tests were made before starts that rearrange the film were added at −1. With about twice the starts, that form's energy then stayed within 0.05 eV at 11 of 16 sites, fell at two, by up to 0.7 eV (about half of r²SCAN's gap), and rose at three, by up to 0.5. In cells eight times as large, 20 forms with two electrons trapped beside one H were relaxed again too. Five of the nine whose filled level lay over r²SCAN's conduction edge or within 0.3 eV of it gave them to the band, but none of 11 deeper ones. With their electrons kept, their levels moved by 0.05 eV (root mean square; 3% of r²SCAN's gap). ", "lab_check": "We found no measured thermodynamic level or formation energy of this defect in an amorphous film, so those and their trends with composition are unchecked. In crystalline ZnO, r²SCAN makes H on an O site a shallow donor, as is observed. Five of hydrogen's harmonic wavenumbers in crystalline ZnO and In₂O₃ were 5.3% from measured ones in r²SCAN (root mean square, with the stretches' anharmonicity taken out), which just misses our bar of 5%. This defect's two were 8% low and 5% high. HSE06's gap of amorphous InGaZnO₄ is 21% under measured ones, and DD-PBE0's and HISS's are 8 to 9% over.", "cell": {"atoms": "Ga36 Zn36 O90", "side_Å": 12.53, "film's_density_g/cm³": 5.17}, "site": "cell 2, site 102 (Ga3), an O that was chosen at random, apart from its cell's others", "that_O_in_the_perfect_film": {"its_metals_(and_how_many_O_each_has)": "Ga at 1.85 Å (4 O), Ga at 1.86 Å (4 O), Ga at 1.87 Å (4 O)", "Bader_charge_e": -1.34, "electron's_potential_energy_over_the_mean_at_O_eV": -0.48, "atoms_within_3.5_Å_xyz": "O 0.00 0.00 0.00; Ga 0.67 1.18 -1.24; Ga 1.11 -1.48 -0.22; Ga -0.94 0.67 1.47; O 0.71 -0.04 -2.63; O 0.88 -2.24 1.39; O 0.00 2.23 1.80; O -0.71 2.39 -1.42; O -2.51 1.24 0.70; O 2.09 2.03 -0.57; O 0.35 -2.54 -1.53; O -0.90 -0.60 2.80; O 2.17 0.07 2.23; O 2.89 -1.08 -0.52; Zn 2.12 1.88 1.36; O -1.82 -2.65 0.39; Zn -2.62 1.50 -1.22; Ga 0.94 -1.21 2.96; Ga -0.46 -1.62 -3.06"}, "cell's_gap_eV": {"r²SCAN": 1.89, "HSE06": 3.14, "DD-PBE0": 4.41, "HISS": 4.07, "HSE06, relaxed": 3.17}, "calculated_static_permittivity_in_the_correction": 10.8, "charges": [{"charge": "+1", "starting_structures": "29", "hydrogen_is": "H on metal", "hydrogen": [{"nearest_O_Å": 2.599, "its_metals": "Ga at 1.67 Å (3 O), Ga at 1.73 Å (3 O)", "Bader_charge_e": -0.46}], "from_the_chosen_site_Å": 0.3, "film's_change": {"furthest_move": "Ga by 0.79 Å", "move_over_0.5_Å": "1 Ga, 1 O and 1 Zn", "bonds_broken": "2 Zn–O", "bonds_made": "1 Ga–O and 1 Zn–O"}, "atoms_within_3.5_Å_xyz": "H 0.00 0.00 0.00; Ga 0.44 1.16 -1.11; Ga 0.97 -1.41 -0.25; O 0.66 -2.11 1.37; O 0.45 0.04 -2.58; O 1.82 2.08 -0.48; O 0.12 -2.43 -1.50; O -0.94 2.37 -1.31; Ga -1.63 1.02 2.17; O 2.72 -0.97 -0.54; O 1.96 0.17 2.23; O -0.30 2.29 1.94; O -1.10 -0.59 2.82; Zn 1.87 1.99 1.45; O -2.75 1.33 0.71; Ga 0.71 -1.08 2.95; O -2.05 -2.52 0.39; Ga -0.71 -1.53 -3.04; Zn -2.89 1.55 -1.18", "H's_wavenumbers_cm⁻¹": [1619, 1233, 689], "formation_energy_eV": {"r²SCAN": 3.9, "HSE06": 4.0, "DD-PBE0": 4.57, "HISS": 4.59, "HSE06, relaxed": 4.01}, "of_which_the_images'_correction_in_r²SCAN_eV": 0.11, "to_add_for_a_free_energy_eV": {"for its O, against 0.2 bar of O₂": {"100 °C": -0.41}, "for its H, against 0.05 bar of H₂": {"100 °C": 0.34}, "note": "Those two gases can't be in equilibrium together. In H₂, water sets a far lower potential for O, which wasn't calculated."}}, {"charge": "0", "starting_structures": "12, of which 6 gave electrons to the conduction band", "hydrogen_is": "H on metal", "hydrogen": [{"nearest_O_Å": 2.61, "its_metals": "Ga at 1.66 Å (3 O), Ga at 1.83 Å (3 O)", "Bader_charge_e": -0.44}], "trapped_electrons": {"of_the_highest_filled_level": "Ga with 3 O has 19% (and gains 0.39 e), Ga with 3 O has 13% (and gains 0.36 e)", "closest_of_those_metals": "Ga–Ga at 2.54 Å, against 2.88 in the perfect film"}, "from_the_chosen_site_Å": 0.43, "film's_change": {"furthest_move": "Zn by 0.37 Å", "bonds_broken": "1 Zn–O", "bonds_made": "1 Zn–O"}, "trapped_electrons'_Kohn–Sham_level_eV": {"r²SCAN": -0.22, "HSE06": -0.92, "DD-PBE0": -2.05, "HISS": -1.59, "HSE06, relaxed": -0.87}, "formation_energy_eV": {"r²SCAN": 5.27, "HSE06": 5.22, "DD-PBE0": 5.33, "HISS": 5.62, "HSE06, relaxed": 5.22}}, {"charge": "−1", "starting_structures": "75, of which 22 gave electrons to the conduction band and 3 went to another place or bonding", "hydrogen_is": "H on metal", "hydrogen": [{"nearest_O_Å": 2.206, "its_metals": "Ga at 1.57 Å (3 O), Ga at 2.02 Å (4 O)", "Bader_charge_e": -0.45}], "trapped_electrons": {"of_the_highest_filled_level": "Ga with 3 O has 20% (and gains 0.69 e), Ga with 3 O has 17% (and gains 0.54 e)", "closest_of_those_metals": "Ga–Ga at 2.38 Å, against 3.08 in the perfect film"}, "from_the_chosen_site_Å": 0.55, "film's_change": {"furthest_move": "O by 1.37 Å", "move_over_0.5_Å": "2 O and 1 Ga", "bonds_broken": "1 Ga–O", "bonds_made": "1 Ga–O"}, "atoms_within_3.5_Å_xyz": "H 0.00 0.00 0.00; Ga -1.05 0.61 0.99; Ga 0.79 -1.61 -0.91; O -0.23 -0.55 -2.12; O 0.68 -2.27 0.80; O -0.17 2.21 1.36; Ga 0.81 1.03 -2.28; O 2.04 0.00 1.74; O -1.11 -0.67 2.36; Zn 1.91 1.79 0.86; Ga 0.77 -1.25 2.41; O 1.93 1.80 -1.05; O -2.60 1.15 0.16; O -0.71 2.22 -1.98; O 2.62 -1.20 -1.08; Zn -0.59 3.33 -0.25; O -1.96 -2.78 -0.14; Zn -2.63 1.40 -1.79", "H's_wavenumbers_cm⁻¹": [1937, 803, 713], "trapped_electrons'_Kohn–Sham_level_eV": {"r²SCAN": -1.06, "HSE06": -1.9, "DD-PBE0": -3.05, "HISS": -2.61, "HSE06, relaxed": -1.87}, "formation_energy_eV": {"r²SCAN": 5.14, "HSE06": 4.78, "DD-PBE0": 4.42, "HISS": 4.96, "HSE06, relaxed": 4.76}, "of_which_the_images'_correction_in_r²SCAN_eV": 0.13, "to_add_for_a_free_energy_eV": {"for its O, against 0.2 bar of O₂": {"100 °C": -0.41}, "for its H, against 0.05 bar of H₂": {"100 °C": 0.33}, "note": "Those two gases can't be in equilibrium together. In H₂, water sets a far lower potential for O, which wasn't calculated."}}], "level_(+1/−1)_from_the_conduction_edge_eV": {"r²SCAN": 0.62, "HSE06": 0.39, "DD-PBE0": -0.08, "HISS": 0.19, "HSE06, relaxed": 0.38}, "stable_charge_at_the_conduction_edge,_before_any_hop": {"r²SCAN": "+1", "HSE06": "+1", "DD-PBE0": "−1", "HISS": "+1", "HSE06, relaxed": "+1"}, "those_methods_agree_on_it": false, "formation_energy_of_this_site's_vacancy_with_no_H,_before_any_settling_elsewhere,_by_charge_eV": {"+2": {"r²SCAN": 5.16, "HSE06": 5.54, "DD-PBE0": 6.7, "HISS": 6.77, "HSE06, relaxed": 5.57}, "0": {"r²SCAN": 3.89, "HSE06": 3.71, "DD-PBE0": 3.81, "HISS": 4.07, "HSE06, relaxed": 3.7}}, "energy_of_filling_it_from_H₂,_for_each_H,_with_electrons_at_the_conduction_edge_eV": {"from charge 0 to +1": {"r²SCAN": 0.01, "HSE06": 0.3, "DD-PBE0": 0.76, "HISS": 0.52, "HSE06, relaxed": 0.31}, "from charge +2 to +1": {"r²SCAN": -1.27, "HSE06": -1.54, "DD-PBE0": -2.14, "HISS": -2.18, "HSE06, relaxed": -1.56}}, "notes": ["At charge 0, in r²SCAN, the highest filled level lies over the conduction edge or within 0.6 eV of it, so in a larger cell the band may take its electrons.", "At charge 0, the program warns of unconfirmed_state in r²SCAN, HSE06, DD-PBE0, HISS and relaxed HSE06.", "At charge −1, a start in which the vacancy or its H went to another place or bonding lay 0.5 eV lower in the search."], "note_on_the_runs": "A run of rough relaxations has up to four, with the time of all and the steps of the longest.", "run_times": ["rough r²SCAN relaxations of a search, in our DFT code, 50 runs (162 atoms): 67 to 2,086 s each on 4 vCPUs (AMD EPYC, Intel Xeon).", "relaxations with a learned potential, and not DFT, 3 runs (162 atoms): 5 to 6 s each on one shared H100.", "r²SCAN relaxation and single point, in our DFT code, 4 runs (162 atoms): 229 to 1,217 s each on 8 vCPUs (AMD EPYC, Intel Xeon).", "single points in HSE06, DD-PBE0, HISS, with the search for lower states, in our DFT code, 4 runs (162 atoms): 48 to 173 s each on one H100.", "HSE06 relaxation and single point, in our DFT code, 4 runs (162 atoms): 22 to 59 s each on one H100.", "r²SCAN force constants by finite differences, in our DFT code, 3 runs (162 atoms): 169 to 631 s each on 8 vCPUs (AMD EPYC, Intel Xeon).", "the molecule O₂ in each method, in our DFT code (2 atoms): 79 s on one H200.", "the molecule H₂ in each method, in our DFT code (2 atoms): 50 s on one H200.", "single points in r²SCAN, HSE06, DD-PBE0, HISS, with the search for lower states, in our DFT code (162 atoms): 104 s on one H100.", "single points in HSE06, with the search for lower states, in our DFT code (162 atoms): 36 s on one H100."]}